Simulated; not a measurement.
{"material": "amorphous Si₆₁Y₃₉ oxynitride with 57% N", "nominal_atomic_percent": {"N": 33.3, "O": 25.12, "Si": 25.37, "Y": 16.22}, "how_its_cells_were_made": "The learned potential PET-MAD-S 1.6 cooled 6 melts of about 100 atoms (starting temperature 3800 to 4200 K) at 85 to 93 K/ps, with its pressure corrected to DFT's, to 45% of their starting temperature, and then to 300 K in a few ps. VASP, in r²SCAN+rVV10 without spin, then relaxed each glass's atoms and volume at 0 K. Springs kept the hot anions from pairing. So fast a quench leaves more disorder than a real glass has, and the composition may really crystallise or unmix.", "cell": "Number 5 of 6. One cell's values scatter about the glass's.", "atoms_in_the_cell": {"N": 34, "O": 25, "Si": 26, "Y": 16}, "structure": {"method": "A learned potential's quench, last relaxed in r²SCAN+rVV10 by our DFT code.", "cubic_cell_side_angstrom": 10.893, "positions_angstrom": {"N": [[7.34, 5.07, 0.5], [8.76, 9.22, 0.48], [8.91, 1.98, 10.66], [3.69, 10.4, 9.23], [4.82, 6.45, 10.5], [7.96, 2.2, 4.89], [6.41, 9.05, 7.09], [1.04, 3.59, 7.89], [2.98, 2.05, 10.54], [6.47, 4.87, 8.85], [2.92, 6.3, 4.76], [1.94, 8.78, 3.47], [1.39, 3.95, 3.73], [3.69, 4.06, 8.7], [0.31, 7.13, 5.13], [9.46, 1.26, 2.57], [7.79, 8.0, 9.07], [1.15, 0.17, 10.1], [3.53, 2.16, 3.57], [7.77, 5.91, 3.22], [4.32, 8.6, 5.32], [9.63, 6.47, 1.06], [0.87, 1.67, 5.05], [4.27, 6.27, 7.26], [4.33, 0.41, 1.02], [9.58, 4.45, 8.75], [0.58, 8.77, 0.92], [3.4, 8.35, 1.1], [1.61, 6.52, 2.4], [1.02, 10.67, 7.49], [9.46, 3.9, 1.97], [9.49, 8.71, 2.94], [5.82, 8.83, 1.01], [4.12, 10.29, 3.16]], "O": [[8.3, 2.1, 7.77], [8.99, 8.83, 6.69], [2.85, 1.55, 7.89], [5.72, 3.81, 6.61], [7.91, 6.53, 6.7], [8.04, 10.57, 8.94], [5.18, 3.68, 10.87], [2.93, 3.29, 5.97], [9.84, 4.6, 5.6], [6.71, 0.89, 2.76], [5.5, 4.22, 3.55], [0.43, 2.46, 0.69], [0.74, 6.29, 7.77], [7.03, 9.13, 4.46], [1.88, 0.71, 1.92], [5.84, 0.24, 5.71], [5.69, 1.01, 9.69], [1.75, 8.44, 9.25], [10.29, 9.07, 9.26], [1.01, 5.42, 10.04], [5.7, 6.4, 4.92], [10.77, 10.14, 5.28], [5.09, 6.43, 2.35], [2.84, 4.48, 0.71], [2.55, 10.59, 5.31]], "Si": [[1.09, 0.21, 5.86], [9.79, 8.17, 1.35], [8.46, 5.33, 1.77], [6.14, 5.72, 3.51], [1.6, 1.34, 0.39], [4.86, 7.38, 0.99], [3.51, 0.87, 2.49], [7.7, 7.99, 7.37], [1.91, 8.08, 1.83], [5.94, 5.16, 10.48], [2.26, 0.16, 8.59], [3.59, 3.63, 10.44], [8.0, 1.51, 3.4], [1.59, 7.15, 4.05], [5.82, 9.46, 5.55], [4.44, 9.69, 1.55], [5.1, 4.83, 7.77], [9.62, 2.37, 1.19], [4.28, 6.86, 5.64], [3.24, 9.5, 4.36], [8.71, 9.3, 9.72], [2.15, 2.64, 4.52], [0.3, 4.93, 8.65], [2.62, 3.11, 7.64], [0.77, 9.34, 10.19], [4.18, 0.78, 10.26]], "Y": [[5.85, 9.56, 9.21], [3.37, 4.79, 2.91], [1.1, 5.13, 5.87], [10.2, 2.1, 8.88], [2.86, 6.58, 9.16], [0.08, 10.35, 3.14], [7.1, 2.6, 9.72], [10.16, 3.13, 4.13], [0.25, 8.49, 7.09], [0.58, 4.92, 1.24], [7.47, 9.68, 2.3], [5.49, 2.39, 4.92], [7.95, 0.16, 6.66], [8.6, 6.08, 9.85], [8.12, 4.25, 6.85], [8.96, 7.33, 4.66]]}}, "density": {"method": "The volume that VASP's r²SCAN+rVV10 gave after the learned potential's quench.", "known_error": "It was 4% from the measured density (root mean square) in 45 oxide glasses and dense films.", "g_per_cm3": 3.89}, "thermal_conductivity": {"method": "Calculated by the harmonic theory of Allen and Feldman, in r²SCAN+rVV10 without spin, by our plane-wave PAW DFT code. That relaxed the cell's atoms again at its volume, to 0.003 eV/Å, and found its force constants by perturbation theory, at 500 eV and Γ. They were interpolated to 4×4×4 wavevectors, with the long-ranged forces of the Born charges. A mode's diffusivity sums its couplings to the others by the heat flux, and we gave that sum's delta function a Gaussian's standard deviation of 1.4 meV, which is four spacings of the lower half of the modes. The modes have Bose–Einstein statistics, and the structure is frozen at every temperature. Anharmonicity, the long free paths of sound waves, any electrons' heat and a film's interfaces are left out.", "known_error": "It usually reads low, and it failed its check on films. For about 55 bulk oxide glasses at room temperature, it gave a median 0.8 of the measured value, and 0.65 to 1.1 for eight in ten. About a quarter of those were measured as diffusivities, which we multiplied by our own heat capacities. For 19 oxide and nitride films the median was 0.8 too, but that range was 0.5 to 1.6, and it predicted the changes between one laboratory's films no better than assuming none. In–Zn and In–Ga–Zn oxides read 0.45 to 0.75, and no oxide of Hf or Zr could be checked. Other temperatures are nearly unchecked, and the cold values can be much lower still, as Si₃N₄'s was at 100 K.", "at_300_k_w_per_m_k": 0.844, "along_x_y_and_z_at_300_k_w_per_m_k": [0.817, 0.823, 0.893], "by_temperature_w_per_m_k": {"100 K": 0.39, "150 K": 0.56, "200 K": 0.685, "250 K": 0.776, "300 K": 0.844, "400 K": 0.935, "500 K": 0.99, "600 K": 1.02}}, "dielectric_response": {"method": "Perturbation theory in r²SCAN+rVV10 by our DFT code, on a shifted 2×2×2 mesh, with the ions' part from the harmonic modes at Γ. One soft mode can dominate that part in a cell.", "known_error": "These weren't themselves checked against measurements. In 356 oxide cells both constants were a median 2% above those of a method in VASP, whose static constant erred by about 25% against measured oxides. That one was 1.6 to 1.8 times too high for five of nine films with much La or Zr, and only 0.4 to 0.6 of the four highest measured constants, those of Nb₂O₅, SrTa₂O₆, LaLuO₃ and a bismuth borate.", "electronic_dielectric_constant": 3.99, "static_dielectric_constant": 13.1, "mean_born_charges_e": {"N": -2.52, "O": -2.18, "Si": 3.15, "Y": 3.63}}, "run_times": ["r²SCAN+rVV10 relaxation, perturbation theory with a field and Allen–Feldman sums in our DFT code (101 atoms): 433 s on 16 vCPUs (AMD EPYC)."]}